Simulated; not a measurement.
{"formula": "Sc4CuGa3", "space_group": "R-3m", "property": "optical response and colour of a metal", "method": {"name": "r²SCAN", "program": "dft", "known_error": "In our tests on 21 metals, its reflectance near 633 nm missed the measured one by 4 percentage points in the median, but by 19 to 28 in copper, TiN and AuAl₂, and in an earlier test by 38 in VN."}, "notes": ["The spectrum is that of independent particles, without local fields or spin–orbit coupling. The free electrons' damping isn't calculated, but taken as 0.1 eV. The transitions between bands are smeared by 0.1 eV, and their lifetimes, which would smooth peaks and dips, are left out.", "A reflectance is a flat surface's at normal incidence, and the colour is that of its mirror reflection in daylight. They and ε are means over polarisations. The film is free-standing and has that mean ε, and the sunlight is AM1.5G. The sphere is far smaller than the wavelength, and a value for a range is a mean over photon energy.", "The lowest plasmon is taken as the first energy at which ε₁ rises through zero with an ε₂ under 2, or under 5 if that zero is sharp. The strongest peak of energy loss can lie far higher. Over 8 eV ε₁ often grazes zero, so the plasmon can be many eV wide, and another zero could have counted. Its energy hasn't been tested against measurement."], "values": {"unscreened_plasma_energy_of_free_electrons_eV": 3.26, "least_unscreened_plasma_energy_over_polarisations_eV": 3.1, "polarisation_of_plasmon_and_onset": "none, as they are those of the mean ε", "lowest_plasmon_eV": 13.9, "interband_onset_eV": null, "reflectance_percent": {"450 nm": 49, "550 nm": 53, "633 nm": 54, "650 nm": 53}, "permittivity_at_633_nm": {"ε1": 3.5, "ε2": 23}, "interband_ε2": {"0.5 eV": 15, "0.75 eV": 9.5, "1 eV": 14, "1.25 eV": 23, "1.5 eV": 28, "2 eV": 23, "3 eV": 15, "5 eV": 8.9}, "colour_CIELAB": {"L*": 78, "a*": 1, "b*": 3, "C*": 3}, "sunlight_absorbed_by_an_opaque_piece_percent": 47, "daylight_through_a_10_nm_film_percent": 23, "width_of_hyperbolic_range_eV": 0.0, "absorption_of_a_small_sphere_in_water_um2_per_um3": {"400 to 700 nm": 14, "700 to 1350 nm": 4.1}, "mean_interband_ε2_from_800_to_2500_nm": 17}, "structure": {"cell": {"a": 4.688, "c": 23.058}, "sites": [["Sc", "6c", 0, 0, 0.1235], ["Sc", "6c", 0, 0, 0.3738], ["Cu", "3a", 0, 0, 0], ["Ga", "3b", 0, 0, 0.5], ["Ga", "6c", 0, 0, 0.2525]], "relaxed_in": "r²SCAN", "starting_structure": "a calculated one from the Alexandria database"}, "ground_state": {"method": "r²SCAN", "program": "dft", "energy_above_hull_meV_per_atom": 48, "magnetic_order": "none"}, "notes_on_the_results": {"notes": ["The free electrons' plasma energy is 3.26 eV (3.3 across c and 3.1 along c). The mean ε₁ first rises through zero at 0.76 eV, but with an ε₂ of 12 that is too damped to count as a plasmon. The lowest zero that is sharp, or has little loss, is the plasmon at 13.90 eV.", "Up to 8 eV, the mean ε₂ of the transitions between bands has a local peak of 28 at 1.5 eV. It is already over 1 at 0.3 eV, the lowest energy that is looked at, so no onset is given. A clear window, in which it stays under 1 just above the plasmon, is looked for only where the plasmon lies under 5 eV.", "The absorption of a small sphere of it in water has no strong, clear peak between 0.5 and 5 eV, but rises to 57 μm² per μm³ by 5 eV. The sphere's plasmon needs ε₁ near −3.5 and a small ε₂.", "From 2.15 eV to 2.33 eV, ε₁ is negative for one polarisation and positive for another, and that is the widest of several such stretches. But to count as hyperbolic it has to be larger in size than ε₂ in both, and no such range is 0.05 eV wide. Within that stretch it comes nearest at 2.23 eV, where ε is 0.57 + 19i across c and −0.55 + 19i along c."]}, "run_times": {"this_property": ["r²SCAN single point with independent-particle optics (8 atoms, 500 k-points, 116 bands, k·p interpolation between the k-points): 90 s on 4 vCPUs (AMD EPYC)."]}}